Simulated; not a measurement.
{"formula": "MnTa6C3S6", "space_group": "C2/m", "property": "relaxed structure and formation energy", "method": {"name": "r²SCAN", "program": "dft", "known_error": "On magnetic metals in our tests, it missed measured formation enthalpies by 0.08 eV per atom and volumes by 2% on average. Its competing phases and elements may have used any of our builds. Put on one zero, their energies agreed within 0.13 meV per atom in nine of ten, but about one magnetic run in fifty ended in another state."}, "notes": ["A learned potential took the relaxation's first steps, and DFT finished it. No distortion of lower symmetry was looked for, except any that an order of spins or orbitals brings, so the crystal may be unstable against one.", "The values with spin–orbit coupling rest on a further run, with no atom moved and the spins started along c. All the others leave it out.", "The hull is built from a list of measured and predicted phases of these elements, in the same method. Most of those were relaxed by a learned potential and then loosely by DFT, which in a few left the potential's cell as it was.", "In our tests the cohesive energies of 22 transition metals missed by 0.4 eV per atom on average, and a compound carries its elements' errors in proportion.", "The states at the Fermi level are averaged over about 0.1 eV.", "A label such as Ta1 counts that element's sites, in the structure's order.", "Our list of phases has no other structure of this formula, so none was compared.", "The relaxed crystal is itself among the listed phases, one from the Materials Project.", "r²SCAN can give a metal moments that are too large, or that the real one lacks, and can choose the wrong order."], "structure": {"cell": {"a": 5.746, "b": 9.956, "c": 9.005, "beta": 102.25}, "sites": [["Mn", "2a", 0, 0, 0], ["Ta", "4i", 0.1241, 0, 0.373], ["Ta", "8j", 0.1237, 0.3334, 0.3705], ["C", "2d", 0, 0.5, 0.5], ["C", "4h", 0, 0.1679, 0.5], ["S", "4i", 0.2738, 0, 0.8152], ["S", "8j", 0.2296, 0.1677, 0.1854]], "relaxed_in": "r²SCAN", "before_relaxation": {"source": "a calculated one from the Materials Project", "space_group": "C2/m", "cell": {"a": 5.731, "b": 9.922, "c": 8.921, "beta": 102.3}, "sites": [["Mn", "2a", 0, 0, 0], ["Ta", "4i", 0.1229, 0, 0.3682], ["Ta", "8j", 0.1223, 0.3334, 0.3676], ["C", "2d", 0, 0.5, 0.5], ["C", "4h", 0, 0.1678, 0.5], ["S", "4i", 0.2788, 0, 0.8227], ["S", "8j", 0.2275, 0.1686, 0.1777]]}}, "values": {"formation_energy_eV_per_atom": -1.059, "energy_above_hull_meV_per_atom": 0, "cohesive_energy_eV_per_atom": 6.78, "band_gap_eV": 0.0, "states_at_fermi_level_per_eV_per_atom": 0.24, "unenhanced_sommerfeld_coefficient_mJ_per_K2_per_mol_of_atoms": 0.57, "density_g_per_cm3": 9.03, "volume_Å3_per_atom": 15.73, "magnetic_order": "antiferromagnetic", "kind_of_order_is_decided_in_this_method": true, "net_moment_μB_per_formula_unit": 0.0, "formation_energy_with_spin_orbit_eV_per_atom": -1.053, "band_gap_with_spin_orbit_eV": 0.0, "states_at_fermi_level_with_spin_orbit_per_eV_per_atom": 0.24, "dimensions_of_bonding": 3, "is_polar": false, "nearest_neighbours_Å": {"Ta–C": 2.22, "Ta–S": 2.51, "Mn–S": 2.52}, "neighbours": {"Mn": "6 S (2 at 2.52 and 4 at 2.53 Å) [MnS₆ octahedron, angles 83 to 97°]", "Ta1 and Ta2": "3 C at 2.22 to 2.23 Å, 3 S at 2.51 to 2.54 Å and 3 Ta at 2.94 to 2.98 Å [TaC₃S₃ octahedron, angles 82 to 97°]", "C1 and C2": "6 Ta at 2.22 to 2.23 Å", "S1 and S2": "3 Ta at 2.51 to 2.54 Å and 1 Mn at 2.52 to 2.53 Å"}, "shortest_distances_of_other_pairs_Å": {"Mn–Ta": 3.28}, "lowest_mixture_of_other_formulas": [{"formula": "Ta2CS2", "space_group": "P3m1", "share_of_atoms": 0.469, "formation_energy_eV_per_atom": -1.077, "structure_is_from": "our own calculations"}, {"formula": "MnTa3S6", "space_group": "P6_322", "share_of_atoms": 0.25, "formation_energy_eV_per_atom": -1.276, "structure_is_from": "the Materials Project"}, {"formula": "Ta6C5", "space_group": "P3_112", "share_of_atoms": 0.206, "formation_energy_eV_per_atom": -0.718, "structure_is_by_analogy": true}, {"formula": "MnS", "space_group": "F-43m", "share_of_atoms": 0.075, "formation_energy_eV_per_atom": -1.12, "structure_is_from": "the Materials Project"}], "energy_above_that_mixture_meV_per_atom": -3}, "notes_on_the_results": {"notes": ["Through its 6 S, Mn shares faces with 2 Ta, and corners with 12 Ta. Through its 3 C and 3 S, Ta1 shares a face with 1 Mn, edges with 9 Ta, and corners with 3 Ta (Ta–C–Ta 179 to 180°). Through its 3 C and 3 S, Ta2 shares edges with 9 Ta, and corners with 3 Mn and 3 Ta (Ta–C–Ta 179 to 180°).", "The formation energy is relative to antiferromagnetic δ-Mn (lower in r²SCAN than its usual form), bcc Ta, graphite and orthorhombic S₈.", "The MnS in the mixture lies 45 meV per atom below its usual form, which is in space group Fm-3m (COD 9008675)."]}, "run_times": {"relaxation_and_ground_state": ["r²SCAN single point (16 atoms, 40 k-points, spin-polarised): 15 s on 4 vCPUs (AMD EPYC).", "r²SCAN single point, 11 runs (spin-polarised): from 11 s (16 atoms, 196 k-points, light settings) to 42 s (32 atoms, 243 k-points) on 16 vCPUs (AMD EPYC), summing to 4.8 min.", "r²SCAN relaxation (16 atoms, 180 k-points, spin-polarised, 6 steps): 25 s on 16 vCPUs (AMD EPYC).", "r²SCAN single point with band energies (32 atoms, 243 k-points, bands at 151 k-points, spin-polarised): 2.2 min on 16 vCPUs (AMD EPYC).", "r²SCAN single point with density of states (32 atoms, 36 k-points, 288-point k-mesh for the density of states, spin-polarised): 54 s on 16 vCPUs (AMD EPYC).", "r²SCAN+SOC single point with density of states (32 atoms, 36 k-points, 288-point k-mesh for the density of states): 2.4 min on 16 vCPUs (AMD EPYC).", "Together these used 2.8 vCPU-hours."]}}